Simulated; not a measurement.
{"formula": "C6H8Na2O11S2", "space_group": "P-1", "property": "refractive index and optical absorption", "method": {"name": "r²SCAN+rVV10 by independent particles, moved to HSE06's gap, without excitons, local fields, phonons or spin–orbit coupling", "program": "dft", "known_error": "In our tests on 54 crystals with direct gaps over 1.2 eV, it missed the refractive index measured below the gap by 3% on average, while Abbe numbers were about a quarter too high, and absorption near the edge was often only half the measured."}, "notes": ["Local fields, which are strong in a molecule or a molecular ion, would lower the index most along its bonds, and can halve the birefringence, though they hardly changed a carbonate's.", "Coordinates of k are in the reciprocal axes of the conventional cell.", "The remaining notes are on the crystal's structure and ground state.", "The gap in r²SCAN+rVV10 is typically 20 to 30% too narrow, by our tests."], "values": {"refractive_index_at_long_wavelengths": 1.71, "electronic_permittivity": 2.92, "refractive_index_at_589_nm": 1.75, "refractive_index_at_589_nm_by_polarisation": {"at 17° from a": 1.56, "at 16° from c": 1.81, "at 14° from b": 1.85}, "birefringence_at_long_wavelengths": 0.248, "birefringence_at_589_nm": 0.287, "abbe_number": 26, "onset_of_direct_absorption_at_1_per_μm_eV": 4.46, "onset_above_band_gap_eV": 0.15, "onset_of_direct_absorption_at_10_per_μm_eV": 4.49, "direct_absorption_at_589_nm_per_μm": 0, "efficiency_of_an_ideal_solar_cell_0.5_μm_thick_by_direct_absorption_percent": 0.0}, "structure": {"cell": {"a": 6.86, "b": 9.11, "c": 10.368, "alpha": 68.68, "beta": 78.43, "gamma": 68.11}, "sites": [["Na", "2i", 0.0826, 0.2823, 0.2283], ["Na", "2i", 0.2682, 0.5496, 0.328], ["H", "2i", 0.0833, 0.8047, 0.4655], ["H", "2i", 0.2221, 0.0187, 0.5242], ["H", "2i", 0.2025, 0.92, 0.2482], ["H", "2i", 0.2337, 0.1985, 0.4831], ["H", "2i", 0.2438, 0.676, 0.0518], ["H", "2i", 0.2604, 0.3967, 0.9246], ["H", "2i", 0.3279, 0.7421, 0.4644], ["H", "2i", 0.3786, 0.0555, 0.6589], ["C", "2i", 0.231, 0.0301, 0.0441], ["C", "2i", 0.2443, 0.1795, 0.9441], ["C", "2i", 0.2634, 0.8913, 0.0033], ["C", "2i", 0.2874, 0.1894, 0.804], ["C", "2i", 0.3325, 0.0493, 0.7659], ["C", "2i", 0.3202, 0.9014, 0.8634], ["O", "2i", 0.0395, 0.4849, 0.6852], ["O", "2i", 0.1735, 0.1313, 0.459], ["O", "2i", 0.179, 0.0311, 0.1766], ["O", "2i", 0.214, 0.7703, 0.4082], ["O", "2i", 0.2083, 0.3087, 0.9906], ["O", "2i", 0.2502, 0.6294, 0.9045], ["O", "2i", 0.2693, 0.8123, 0.6661], ["O", "2i", 0.2396, 0.752, 0.1014], ["O", "2i", 0.3216, 0.343, 0.5424], ["O", "2i", 0.399, 0.4527, 0.702], ["O", "2i", 0.409, 0.3488, 0.2126], ["S", "2i", 0.2614, 0.3815, 0.6735], ["S", "2i", 0.3637, 0.7359, 0.7997]], "relaxed_in": "r²SCAN+rVV10", "starting_structure": "a measured one from the Crystallography Open Database"}, "ground_state": {"method": "r²SCAN+rVV10", "program": "dft", "energy_above_hull_meV_per_atom": 132, "magnetic_order": "none"}, "notes_on_the_results": {"notes": ["Every transition is moved up by 0.82 eV, which makes the least direct gap 4.46 eV, as in HSE06. The band gap in HSE06 is 4.31 eV, and without phonons nothing is absorbed between the two.", "The transition across r²SCAN+rVV10's least direct gap, at a point near k = (0.2, 0.03, −0.26), is weak: its Kane energy 2|p|²/m is 0.39 eV, as a mean over polarisations. The first transition at that point whose mean Kane energy is 1 eV or more lies 0.59 eV higher. But absorption is strong just above that gap, so the transition across the least direct gap doesn't describe the edge.", "Some polarisation reaches 1 per μm at 4.46 eV, and at 5.24 eV all of them do, a spread of 0.79 eV. The first polarisation lies at 19° from b and the last at 10° from a, 69° apart.", "Up to 11 eV, the mean ε₂, smoothed by 0.1 eV, has peaks of 4.5 at 5.5 eV and 1.3 at 8.6 eV.", "The onsets share the error of HSE06's gap. In our tests on crystals other than halides to which it gave 4 to 6 eV, HSE06 missed 14 measured band gaps by 0.4 eV on average, nearly always too narrow, and 28 edges of absorption by as much, either way."]}, "run_times": {"this_property": ["HSE06 single point with band energies (58 atoms, 12 k-points, bands at 7 k-points): 25 s on 16 vCPUs (AMD EPYC).", "r²SCAN+rVV10 single point with independent-particle optics (58 atoms, 36 k-points, 265 bands, k·p interpolation between the k-points): 57 s on 16 vCPUs (AMD EPYC).", "r²SCAN+rVV10 single point with independent-particle optics (58 atoms, 36 k-points, 1 k-point for the optics, 87 empty bands): 38 s on 16 vCPUs (AMD EPYC).", "Together these used 32 vCPU-minutes."]}}